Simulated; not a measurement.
{"material": "MoTeS on Mo₀.₂₅W₀.₇₅Se₂", "family": "stacked monolayers of transition-metal dichalcogenides", "design": {"first": "Mo0.25W0.75Se2", "second": "MoTeS"}, "what": "The band offsets of one monolayer on another. The barrier for an electron is the second sheet's conduction edge less the first's, and for a hole the first's valence edge less the second's. Where a sheet's two faces are of different elements, the one named last faces the other sheet. A polar sheet's free structure may be given either way up. No sheet's stability was tested. Structures are Cartesian, in Å.", "method": "Each free sheet is relaxed in r²SCAN+rVV10 within its structure type, after a rough relaxation in PBEsol. Its band edges against the vacuum are HSE06's, with r²SCAN's shift by spin–orbit coupling. A slightly strained common cell, relaxed in r²SCAN+rVV10, adds the dipole that joining makes. It stands for a twisted or incommensurate stack, on which the spacing and binding depend. The sheets' mixing of states and screening of each other are left out, as are excitons, and an alloy is one ordered cell. All is in VASP, without spin polarisation.", "check_against_measurements": {"summary": "Five measured barriers for electrons, all between dichalcogenides of Mo, W or Pt, were missed by 0.07 eV on average, and the difference between two that share a sheet by 0.13 eV, against 0.29 for predicting no change. Three are differences of excitons' energies that neglect their binding, so are probably too small (Baranowski 2017, Catanzaro 2023, Zhao 2024), one is converted from a valence offset (Li 2021, with Goryca 2019's gaps), and the only one from tunnelling spectra was missed by 0.26 eV (Zhang 2025). No polar sheet, no sheet of Zr, Hf or Pd, and no gap or binding energy was checked.", "properties": {"barrier for electrons": {"bar": "missed, with only five measured junctions and four independent changes, where it asks for six of each (their error in a change was 0.13 eV, against 0.29 for predicting none)", "least_change_taken_as_resolved": "0.3 eV"}}, "failed": {"barrier for holes": "an error in a change of 1.12 eV, against a bar of 0.35 and 1.07 for predicting no change, mostly through three doubtful measurements among nine"}}, "first": {"name": "Mo0.25W0.75Se2", "formula": "MoW3Se8", "structure_type": "trigonal prisms, with the metals ordered in a 2×2 cell", "edges_against_the_facing_vacuum_eV": {"r2SCAN": {"valence": -5.37, "conduction": -3.743}, "HSE06": {"valence": -5.562, "conduction": -3.591}, "HSE06_with_spin_orbit_shift": {"valence": -5.36, "conduction": -3.618}}, "edges_in_this_cell's_zone": ["K", "K"], "gap_eV": 1.741, "least_direct_gap_eV": 1.741, "vacuum_rise_from_far_to_facing_side_eV": -0.0, "before_relaxing": {"symbols": ["Se", "Mo", "Se", "Se", "W", "Se", "Se", "W", "Se", "Se", "W", "Se"], "cell": [[6.7072, 0.0, 0.0], [-3.3536, 5.808606, 0.0], [0.0, 0.0, 17.349461]], "positions": [[-0.0, 1.936202, 7.0], [0.0, 0.0, 8.674731], [-0.0, 1.936202, 10.349461], [-1.6768, 4.840505, 7.0], [-1.6768, 2.904303, 8.674731], [-1.6768, 4.840505, 10.349461], [3.3536, 1.936202, 7.0], [3.3536, 0.0, 8.674731], [3.3536, 1.936202, 10.349461], [1.6768, 4.840505, 7.0], [1.6768, 2.904303, 8.674731], [1.6768, 4.840505, 10.349461]]}, "relaxed": {"symbols": ["Se", "Mo", "Se", "Se", "W", "Se", "Se", "W", "Se", "Se", "W", "Se"], "cell": [[6.612208, 0.0, 0.0], [-3.306104, 5.72634, 0.0], [0.0, 0.0, 17.330514]], "positions": [[-0.0, 1.909514, 7.0], [-0.0, 0.0, 8.665257], [-0.0, 1.909514, 10.330514], [-1.652416, 4.771583, 7.0], [-1.647469, 2.866394, 8.665257], [-1.652416, 4.771583, 10.330514], [3.306104, 1.90878, 7.003111], [-0.0, 5.719893, 8.665257], [3.306104, 1.90878, 10.327403], [1.652416, 4.771583, 7.0], [1.647469, 2.866394, 8.665257], [1.652416, 4.771583, 10.330514]]}}, "second": {"name": "MoTeS", "formula": "MoTeS", "structure_type": "trigonal prisms, like MoS₂", "edges_against_the_facing_vacuum_eV": {"r2SCAN": {"valence": -6.036, "conduction": -4.918}, "HSE06": {"valence": -6.316, "conduction": -4.807}, "HSE06_with_spin_orbit_shift": {"valence": -6.302, "conduction": -4.812}}, "edges_in_this_cell's_zone": ["0.06 Å⁻¹ from Γ", "K"], "gap_eV": 1.49, "least_direct_gap_eV": 1.747, "vacuum_rise_from_far_to_facing_side_eV": 1.564, "before_relaxing": {"symbols": ["S", "Mo", "Te"], "cell": [[3.1571, 0.0, 0.0], [-1.57855, 2.734129, 0.0], [0.0, 0.0, 17.622371]], "positions": [[-0.0, 1.822753, 7.0], [0.0, 0.0, 8.576602], [-0.0, 1.822753, 10.622371]]}, "relaxed": {"symbols": ["S", "Mo", "Te"], "cell": [[3.353592, 0.0, 0.0], [-1.676796, 2.904296, 0.0], [0.0, 0.0, 17.358721]], "positions": [[-0.0, 1.936197, 7.0], [-0.0, 0.0, 8.468787], [-0.0, 1.936197, 10.358721]]}}, "alignment": "type II, with electrons in MoTeS and holes in Mo₀.₂₅W₀.₇₅Se₂, 0.64 eV apart", "barriers_from_first_into_second_eV": {"electron": -1.106, "hole": 0.854}, "stack": {"principal_strains": [[0.0283, 0.0283], [-0.0261, -0.0261]], "spacing_A": 3.429, "rigid_binding_meV_per_A2": 17.59, "rise_of_second_sheet_by_the_dipole_eV": 0.088, "before_relaxing": {"symbols": ["Se", "Mo", "Se", "Se", "W", "Se", "Se", "W", "Se", "Se", "W", "Se", "Se", "Mo", "Se", "Se", "W", "Se", "Se", "W", "Se", "Se", "W", "Se", "Se", "Mo", "Se", "Se", "W", "Se", "Se", "W", "Se", "Se", "W", "Se", "S", "Mo", "Te", "S", "Mo", "Te", "S", "Mo", "Te", "S", "Mo", "Te", "S", "Mo", "Te", "S", "Mo", "Te", "S", "Mo", "Te", "S", "Mo", "Te", "S", "Mo", "Te", "S", "Mo", "Te", "S", "Mo", "Te", "S", "Mo", "Te", "S", "Mo", "Te"], "cell": [[11.776447, 0.0, 0.0], [5.888224, 10.198703, 0.0], [0.0, 0.0, 24.028235]], "positions": [[1.963496, 0.0, 7.0], [0.0, 0.0, 8.665257], [1.963496, 0.0, 10.330514], [4.906476, 1.69913, 7.0], [2.947427, 1.694043, 8.665257], [4.906476, 1.69913, 10.330514], [7.850965, 6.799135, 7.003111], [5.881594, 0.0, 8.665257], [7.850965, 6.799135, 10.327403], [10.794699, 8.499573, 7.0], [8.835651, 8.50466, 8.665257], [10.794699, 8.499573, 10.330514], [7.85172, 3.399568, 7.0], [5.888224, 3.399568, 8.665257], [7.85172, 3.399568, 10.330514], [10.794699, 5.098697, 7.0], [8.835651, 5.09361, 8.665257], [10.794699, 5.098697, 10.330514], [7.850965, 0.0, 7.003111], [11.769818, 3.399568, 8.665257], [7.850965, 0.0, 10.327403], [10.794699, 1.700438, 7.0], [8.835651, 1.705525, 8.665257], [10.794699, 1.700438, 10.330514], [13.739943, 6.799135, 7.0], [11.776447, 6.799135, 8.665257], [13.739943, 6.799135, 10.330514], [4.906476, 8.498265, 7.0], [14.723874, 8.493178, 8.665257], [4.906476, 8.498265, 10.330514], [1.962741, 3.399568, 7.003111], [5.881595, 6.799135, 8.665257], [1.962741, 3.399568, 10.327403], [4.906476, 5.100005, 7.0], [2.947427, 5.105092, 8.665257], [4.906476, 5.100005, 10.330514], [13.445268, 8.276661, 13.669514], [14.804089, 9.584187, 15.138301], [13.445268, 8.276661, 17.028235], [12.539388, 5.138599, 13.669514], [13.898208, 6.446125, 15.138301], [12.539388, 5.138599, 17.028235], [11.633507, 2.000537, 13.669514], [12.992328, 3.308062, 15.138301], [11.633507, 2.000537, 17.028235], [10.274687, 7.492146, 13.669514], [11.633507, 8.799671, 15.138301], [10.274687, 7.492146, 17.028235], [9.368806, 4.354083, 13.669514], [10.727626, 5.661609, 15.138301], [9.368806, 4.354083, 17.028235], [8.462925, 1.216021, 13.669514], [9.821746, 2.523547, 15.138301], [8.462925, 1.216021, 17.028235], [7.104105, 6.70763, 13.669514], [8.462925, 8.015156, 15.138301], [7.104105, 6.70763, 17.028235], [6.198224, 3.569568, 13.669514], [7.557045, 4.877093, 15.138301], [6.198224, 3.569568, 17.028235], [5.292343, 0.431505, 13.669514], [6.651164, 1.739031, 15.138301], [5.292343, 0.431505, 17.028235], [3.933523, 5.923114, 13.669514], [5.292343, 7.23064, 15.138301], [3.933523, 5.923114, 17.028235], [3.027642, 2.785052, 13.669514], [4.386463, 4.092578, 15.138301], [3.027642, 2.785052, 17.028235], [8.009985, 9.845692, 13.669514], [3.480582, 0.954516, 15.138301], [8.009985, 9.845692, 17.028235], [16.61585, 9.061177, 13.669514], [0.31, 0.17, 15.138301], [16.61585, 9.061177, 17.028235]]}, "relaxed": {"symbols": ["Se", "Mo", "Se", "Se", "W", "Se", "Se", "W", "Se", "Se", "W", "Se", "Se", "Mo", "Se", "Se", "W", "Se", "Se", "W", "Se", "Se", "W", "Se", "Se", "Mo", "Se", "Se", "W", "Se", "Se", "W", "Se", "Se", "W", "Se", "S", "Mo", "Te", "S", "Mo", "Te", "S", "Mo", "Te", "S", "Mo", "Te", "S", "Mo", "Te", "S", "Mo", "Te", "S", "Mo", "Te", "S", "Mo", "Te", "S", "Mo", "Te", "S", "Mo", "Te", "S", "Mo", "Te", "S", "Mo", "Te", "S", "Mo", "Te"], "cell": [[11.776447, 0.0, 0.0], [5.888224, 10.198703, 0.0], [0.0, 0.0, 24.121321]], "positions": [[1.966031, -2e-05, 7.0], [-0.000847, -7e-05, 8.632358], [1.964932, 0.003176, 10.262165], [4.905164, 1.696677, 7.000766], [2.94835, 1.694241, 8.634283], [4.905012, 1.699767, 10.271053], [7.85115, 6.799118, 7.004264], [5.879744, 0.000728, 8.634314], [7.855733, 6.799215, 10.261725], [10.79343, 8.501967, 7.000716], [8.837538, 8.50643, 8.633803], [10.795695, 8.505788, 10.269556], [7.854579, 3.399775, 7.000868], [5.8887, 3.39962, 8.63372], [7.854707, 3.398763, 10.272477], [10.793287, 5.096389, 7.000952], [8.837421, 5.091378, 8.634361], [10.7931, 5.097219, 10.272074], [7.850858, -0.000245, 7.004773], [11.76766, 3.399978, 8.635313], [7.849493, -0.00138, 10.267095], [10.793509, 1.702551, 7.000423], [8.835297, 1.706525, 8.63439], [10.788199, 1.701345, 10.267117], [13.742667, 6.798888, 7.000967], [11.776799, 6.799119, 8.635141], [13.743425, 6.797184, 10.272146], [4.905227, 8.495957, 7.00013], [14.723748, 8.490898, 8.63473], [4.905627, 8.491464, 10.263809], [13.739216, 3.399683, 7.004768], [5.880723, 6.79783, 8.633887], [13.736298, 3.401019, 10.266388], [4.904931, 5.102409, 7.000745], [2.948444, 5.106605, 8.635184], [4.907706, 5.099705, 10.27051], [13.44384, 8.278134, 13.693551], [14.802846, 9.585544, 15.193847], [13.445358, 8.276673, 17.120684], [12.540398, 5.139042, 13.692717], [13.897612, 6.446784, 15.193366], [12.539494, 5.138419, 17.120428], [11.637932, 2.002425, 13.699173], [12.993914, 3.308725, 15.193819], [11.633463, 2.000317, 17.12087], [10.273806, 7.487982, 13.696967], [11.633014, 8.798994, 15.193268], [10.274407, 7.492195, 17.120633], [9.368107, 4.354494, 13.693022], [10.727865, 5.660323, 15.193403], [9.368985, 4.354039, 17.12039], [8.464626, 1.218892, 13.694756], [9.822101, 2.523859, 15.193057], [8.462933, 1.215992, 17.120312], [7.09941, 6.707166, 13.701307], [8.462752, 8.013494, 15.195023], [7.104185, 6.707852, 17.121], [6.196701, 3.569676, 13.69228], [7.556507, 4.876011, 15.19297], [6.198156, 3.569377, 17.120238], [5.293983, 0.427966, 13.694904], [6.651146, 1.739232, 15.191943], [5.292191, 0.431549, 17.120435], [3.930268, 5.925352, 13.695486], [5.291006, 7.230962, 15.1947], [3.933916, 5.923103, 17.120578], [3.029897, 2.783589, 13.695688], [4.386948, 4.093137, 15.19263], [3.027635, 2.785037, 17.120604], [8.011639, 9.84324, 13.705503], [3.482043, 0.954363, 15.194099], [8.009789, 9.845721, 17.121321], [16.614554, 9.065004, 13.70397], [0.310546, 0.170804, 15.195521], [16.615968, 9.061167, 17.121122]]}}, "run_times": ["r²SCAN+rVV10 relaxation of a free sheet in VASP, on 5×5 k-points (12 atoms): 1,247 s on 16 vCPUs (Intel Xeon).", "r²SCAN and HSE06 bands of a free sheet in VASP, on 6×6 k-points (12 atoms): 261 s on 60 vCPUs (Intel Xeon).", "r²SCAN bands of a free sheet with spin–orbit coupling in VASP, on 6×6 k-points (12 atoms): 199 s on 60 vCPUs (Intel Xeon).", "r²SCAN+rVV10 relaxation of a free sheet in VASP, on 10×10 k-points (3 atoms): 472 s on 16 vCPUs (Intel Xeon).", "r²SCAN and HSE06 bands of a free sheet in VASP, on 18×18 k-points (3 atoms): 262 s on 16 vCPUs (Intel Xeon).", "r²SCAN bands of a free sheet with spin–orbit coupling in VASP, on 36×36 k-points (3 atoms): 470 s on 16 vCPUs (Intel Xeon).", "r²SCAN+rVV10 search for the stack's spacing in VASP, on 2×2 k-points (75 atoms): 1,296 s on 60 vCPUs (AMD EPYC).", "r²SCAN+rVV10 relaxation of the stack in VASP, on 2×2 k-points (75 atoms): 2,037 s on 60 vCPUs (Intel Xeon).", "r²SCAN+rVV10 energy and dipole of the stack in VASP, on 2×2 k-points (75 atoms): 730 s on 60 vCPUs (AMD EPYC).", "r²SCAN+rVV10 energy and dipole of the stack's lower sheet in VASP, on 2×2 k-points (36 atoms): 505 s on 60 vCPUs (Intel Xeon).", "r²SCAN+rVV10 energy and dipole of the stack's upper sheet in VASP, on 2×2 k-points (39 atoms): 2,247 s on 60 vCPUs (AMD EPYC)."]}